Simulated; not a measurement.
{"step": "Al(CH3)2Cl* → Al(CH3)Cl* + CH3*", "covered_by": "Cl*, 6 in the cell, or 5.6 a nm²", "face": "RuAl(100)", "about": "Part of a network of reactions for the thermal atomic layer deposition of RuAl on itself. The slab was cut from the crystal at rev-vdW-DF2's lattice (a = 2.993 Å), and is 8.8 Å thick, with its lowest 57% of atoms held and Al outermost. In rev-vdW-DF2 it had the lowest surface energy of 8 endings of 5 low-index faces that aren't polar, each in its smallest cell, at chemical potentials midway between those of the film's equilibria with its two neighbouring solids. In rev-vdW-DF2's tests of this slab with Cl, CO and an adatom, a finer k-mesh than the energies' moved an energy of adsorption by up to 0.02 eV (0.9%), a wider cell (where the site was the same) by 0.02 eV (0.9%), and more held layers by 0.02 eV (1.2%), where the percentages are of those energies' mean size.", "method": "Plane-wave PAW DFT in our DFT code. rev-vdW-DF2 made the structures and vibrations, from starts that learned potentials proposed, and r²SCAN+rVV10, optB88-vdW and RPBE are single points on those structures. optB88-vdW is close kin to rev-vdW-DF2, so their agreement shows little. RPBE has no dispersion, so it binds large fragments too weakly, to the slab and to each other. A star marks what is adsorbed. Energies are electronic, with no zero-point energy unless they say so. PET-MAD ran with D3 dispersion. The slab is Al48Ru36, with its lowest 48 atoms held, in a cell of 1.07 nm² by 27.5 Å, with a dipole correction. Its k-mesh is 2×2 shifted for structures and 3×3 for energies, which are extrapolated from a Gaussian smearing of 0.2 eV. Each energy had a search for lower electronic states. rev-vdW-DF2's also tested for a magnet, and the other methods have spin only where it found one. In a bond or a structure the slab's atoms are marked (s) and the layer's (l), and z is from the slab's highest atom under the layer alone. Atoms count as bonded within 1.22 times the sum of their covalent radii plus 0.1 Å, and hollows of different stacking aren't told apart. Wavenumbers are with the slab held still, so by the reduced mass the stretch of a bond to one of its atoms is too low, by up to about half where that atom is much the lighter. The layer is held still too, so the stretch of a heavy atom's bond to one of its light atoms can be several times too low. The layer's copies are spectators, and whatever the equation names is added to them. Every structure has that same count, which stay whole on the slab but are arranged anew, and its energy is taken against the layer alone, as its own search arranged it, which needn't be the lowest way. What is added can squeeze the spectators into the rest of a small cell, which can cost more than on a wide face at this coverage. Only a metal atom that is added, bare or in a complex, may bond to spectators, and not if one of its ligands is their like. Any other bond to one counts as another species, and so as another step. Whether such a layer would form, or last at a process's temperature, isn't tested here. Each reactant and product is at its lowest found, in a cell of its own with the whole layer. But Al(CH3)2Cl* was sought by landing the free molecule, so a lower form may lie behind a barrier. A path may pass through such a form, and the values still count from the given one.", "the_layer_alone_in_rev-vdW-DF2": {"copies_by_their_bonds": {"Cl to 1 Al": 3, "Cl to 2 Al": 3}}, "search": "The learned potential PET-MAD began 18 scans and 40 guesses with the bonds half made, tried tops in 112 further arrangements of the spectators, and refined the lowest.", "known_errors": ["Against 15 barriers of small molecules on Ru, Rh, Ir and NiAl, derived from measurements (three are those of functionals that match molecular beams, one of them RPBE), the mean absolute error was 0.41 eV (46% of the mean size) in rev-vdW-DF2, 0.50 (55%) in r²SCAN+rVV10, 0.35 (39%) in optB88-vdW and 0.16 (18%) in RPBE. On average rev-vdW-DF2 put the 7 from the gas 0.56 eV (77%) too low, the 5 splittings on the surface 0.29 eV (31%) too low and the 3 recombinations 0.28 eV (22%) too high. In rev-vdW-DF2, 29 differences between them of over 0.2 eV (0.87 on average) were 58% off, and 86% had the right sign. So rev-vdW-DF2 missed our pass mark (0.2 eV and 25%, with differences under 50% off and 85% right in sign). RPBE met it. Trends between faces are barely tested. No measured case had a halogen, a precursor or a large ligand, or was on Mo or a silicide.", "In all 26 whole reactions that were checked against tabulated enthalpies (of metal halides, carbonyls and RuO₄), all four methods put the way from the gaseous precursor to the film too far uphill, by a mean 1.6 to 1.9 eV a molecule (47% to 57% of the mean size). Their spread doesn't show this error, and how it's shared among the steps is unknown.", "That check is of clean faces. Among spectators only two values were checked, water's binding among O on Ru and CO's barrier to burning among O on Rh (with 0.44 of a layer, against the measured 0.5), and the mean absolute error was 0.18 eV (20% of the mean size) in rev-vdW-DF2, 0.33 (37%) in r²SCAN+rVV10, 0.18 (21%) in optB88-vdW and 0.27 (30%) in RPBE. These are too few for a pass.", "A lower arrangement may exist. A fragment that is no step's reactant has seldom had such a start.", "Of 161 random states and tops on covered faces, a search twice as long from another seed found one lower by over 0.1 eV for 29 (18%), by 1.12 eV at most, and only a higher one for 25. It found one for 1 of the 2 that had none.", "In 14 random cases with no spin in the narrower cells, VASP's r²SCAN+rVV10 gave the saddles' heights over their two ends within 0.008 eV of this program's on average (1.0% of their mean size), and 0.04 eV at worst."], "outcome": "Its barrier is unknown, which doesn't show that the step is slow. At the top that was found, a spectator had reacted or been pushed off, or an atom of the slab had left its site. That may mean that the layer leaves it no room or reacts with it, or only that the search failed.", "run_times": ["a search for a fragment's layers with the learned potential PET-MAD (104 atoms): 2,814 s on 16 vCPUs (AMD EPYC).", "anneals by molecular dynamics, and relaxations with a learned potential, and not DFT (90 atoms): 114 s on one shared H100.", "relaxations with a learned potential, and not DFT (90 atoms): 2 s on one shared H100.", "rev-vdW-DF2 relaxation of a slab in our DFT code, 4 runs (90 atoms): 58 to 66 s each on 16 vCPUs (AMD EPYC).", "rev-vdW-DF2 single point on a slab in our DFT code, with a search for lower electronic states, 4 runs (90 to 100 atoms): 28 to 365 s each on 16 vCPUs (AMD EPYC, Intel Xeon).", "a search for a fragment's poses with the learned potential PET-MAD (94 atoms): 673 s on 16 vCPUs (AMD EPYC).", "a search for a step's saddles with the learned potential PET-MAD, 2 runs (94 to 100 atoms): 1,810 to 2,066 s each on 16 vCPUs (AMD EPYC).", "a search for a fragment's poses among spectators with the learned potential PET-MAD (100 atoms): 723 s on 16 vCPUs (AMD EPYC).", "rev-vdW-DF2 search for a saddle and its ends in our DFT code, with the learned potential PET-MAD choosing the steps (100 atoms): 1,735 s on 16 vCPUs (AMD EPYC).", "r²SCAN+rVV10 single point on a slab in our DFT code, with a search for lower electronic states, 2 runs (90 to 100 atoms): 151 to 253 s each on 16 vCPUs (AMD EPYC, Intel Xeon).", "optB88-vdW single point on a slab in our DFT code, with a search for lower electronic states, 2 runs (90 to 100 atoms): 62 to 83 s each on 16 vCPUs (AMD EPYC, Intel Xeon).", "RPBE single point on a slab in our DFT code, with a search for lower electronic states, 2 runs (90 to 100 atoms): 25 to 116 s each on 16 vCPUs (AMD EPYC, Intel Xeon).", "rev-vdW-DF2 force constants of an adsorbate by finite differences in our DFT code, 2 runs (100 atoms): 440 to 472 s each on 16 vCPUs (AMD EPYC)."]}